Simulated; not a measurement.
{"film": "amorphous ZnSnO₃", "guest": "Ba", "method": "Plane-wave PAW DFT in our DFT code, at Γ, in fixed periodic cells with one added atom of the guest. Many starts were proposed by a learned potential, and r²SCAN found every structure here, with a cutoff of 330 eV, coarse grids and a held total spin. Energies are single points at those structures, with a free spin and the program's search for lower electronic states, in r²SCAN, r²SCAN+rVV10 and PBEsol at 570 eV, and in HSE06 and DD-PBE0 at 510 eV. (The cutoffs are smooth, and the program's warnings quote their upper ends, 10% higher.) Another method may prefer another site, spin or path than r²SCAN's. DD-PBE0 is PBE0 with 1/ε∞ of exact exchange, here 0.24. A full shell with a wide gap was tested for a magnetic state only in r²SCAN. There is no spin–orbit coupling, and no thermal or zero-point term. A cell's highest filled and lowest empty Kohn–Sham levels are given where they lie at the guest, shifted for its images, which can put them outside the gap.", "cells": "The film is modelled by 6 periodic cells, with no surface, which were chosen from 8 for a low energy and a wide gap. First the learned potential PET-MAD-S 1.6 quenched them from the melt at a median rate of about 60 K/ps, with springs to keep hot anions from pairing. r²SCAN, in an earlier build of our DFT code, then aged each by keeping whichever of over 100 local disturbances lowered it, and r²SCAN+rVV10 relaxed it to zero stress. This record uses 2 of them.", "check_against_measurements": "We found no measured energy of solution or charge level to check these against. Ten ions' bonds in silica, two silicate glasses and As₂Se₃ were a mean of 3.7% from those in X-ray absorption, and mostly too long, which missed our mark of 3%. The measured ions have compensating charges nearby, which these lack, and six are in a glass of another composition.", "known_errors": "Cells scatter by a median 0.14 eV, and in 10 trials another seed's first search moved the stablest energy by a mean of 0.15 eV (each about 6% of a typical one), and at worst by 0.65 eV. In cells four times as large, 9 energies at charge +1 moved by a mean of 0.02 eV (about 1%), 16 at +2 by 0.10 eV (2%), and 10 at higher charges by 0.25 eV (5%), and at worst by 0.53 eV. About a tenth of charged sites have a potential that is centred away from the guest, and can be further off. VASP's r²SCAN, at the same structures, differed from 21 energies of solution by a mean of 0.04 eV (1.5%). A search twice as hard found a site over 0.1 eV lower for 16 of 81 charges, and ended that much higher for 3. Real films have rarer and deeper sites, and other defects, than a few small cells do, and their density may differ.", "film_alone": {"atoms_in_a_cell": {"O": 63, "Sn": 21, "Zn": 21}, "density_g_per_cm3": 6.42, "r²SCAN_permittivity_at_Γ_as_a_median_of_three_cells": {"static": 15.03, "optical": 4.12}, "gap_at_Γ_eV": {"r²SCAN": 1.27, "r²SCAN+rVV10": 1.23, "PBEsol": 0.72, "HSE06": 2.41, "DD-PBE0": 3.04}}, "definitions": "An energy of solution is that of moving one atom from its own crystal (bcc Ba, relaxed in each semilocal method on a dense mesh), or from the vacuum, to the lowest site found in a cell. Any electrons go to or from the middle of that method's gap. A real contact sets another Fermi level, and each eV higher adds the charge × 1 eV, so a negative energy needn't mean that the metal dissolves. A charge is the whole cell's, and needn't be the guest's oxidation state. Its images are corrected by Kumagai and Oba's scheme. Charges from 0 to +2 were tried. A learned potential relaxed over 100 starts in a cell, in its voids and its bonds, and at each charge r²SCAN relaxed the lowest few and some others. In cell 1 r²SCAN also started from low sites found there for Ca. In cell 2 r²SCAN also started from low sites found there for Ca. The guest replaces no atom, so a slow reaction with the film could end lower. A charge has values only if r²SCAN leaves no loose electron, hole or spin in the film in at least half of the cells, though the film's own bonds may take up or give a pair of electrons. A level under 0 or over the gap lies in a band. Two of the film's atoms count as bonded up to 0.33 Å over their covalent radii's sum, unless both are Si, Ge, B or P and they share two or more N, O or C neighbours. A bond is listed as broken or made only if their distance also changes by over 0.5 Å, and a metal's contacts with metals, Si or Ge aren't listed.", "stablest_charge_at_mid-gap": {"r²SCAN": "+2", "r²SCAN+rVV10": "+2", "PBEsol": "+2", "HSE06": "+2", "DD-PBE0": "+2"}, "its_mean_energy_of_solution_eV": {"from_its_crystal": {"r²SCAN": -5.47, "r²SCAN+rVV10": -5.9, "PBEsol": -5.58}, "from_the_free_atom": {"r²SCAN": -7.49, "r²SCAN+rVV10": -8.1, "PBEsol": -7.7, "HSE06": -7.5, "DD-PBE0": -7.55}}, "references'_moments_μB": {"an_atom_of_its_crystal": {"r²SCAN": 0.0, "r²SCAN+rVV10": 0.1, "PBEsol": 0.0}}, "methods_agree_on": {"the_sign_from_its_crystal": true, "the_sign_from_the_free_atom": true}, "by_charge": {"+2": {"mean_from_its_crystal_eV": {"r²SCAN": -5.47, "r²SCAN+rVV10": -5.9, "PBEsol": -5.58}, "mean_from_the_free_atom_eV": {"r²SCAN": -7.49, "r²SCAN+rVV10": -8.1, "PBEsol": -7.7, "HSE06": -7.5, "DD-PBE0": -7.55}, "r²SCAN_lowest_sites": {"cell 1": {"from_its_crystal_eV": -5.39, "the_same_in_VASP_6.6.1_eV": -5.37, "charge_correction_in_that_eV": 0.49, "film's_bonds_changed": {"broken": {"Sn–O": 3, "Zn–O": 10}, "made": {"Zn–O": 10, "Sn–O": 3}}, "neighbours_Å": "O 2.62, O 2.67, O 2.70, O 2.71, O 2.74, O 2.88, O 2.92, O 2.97, O 3.10, O 3.22", "guest's_Bader_charge_e": 1.61, "cell's_moment_μB": 0, "atoms_within_3.6_Å_of_the_guest_xyz": "O 1.02 2.42 -0.06; O -1.54 1.72 -1.33; O 2.66 0.09 -0.44; O -1.71 -1.35 1.61; O 0.97 -1.84 1.78; O 1.39 -1.89 -1.67; O -2.71 -0.70 -0.84; O -0.59 0.60 2.84; O 0.78 0.80 -2.89; O 2.16 0.96 2.18; Zn -2.39 0.40 2.14; Zn 0.01 2.64 -2.03; Sn 2.42 -0.30 -2.35; O -0.86 -3.26 -0.55; Zn -2.44 0.34 -2.41; Sn 2.97 1.86 0.50; Sn -0.47 -1.46 3.21"}, "cell 2": {"from_its_crystal_eV": -5.56, "charge_correction_in_that_eV": 0.45, "film's_bonds_changed": {"broken": {"Sn–O": 3, "Zn–O": 8}, "made": {"Sn–O": 2, "Zn–O": 9}}, "neighbours_Å": "O 2.54, O 2.56, O 2.63, O 2.67, O 2.71, O 2.74, O 2.94, O 3.08, O 3.26", "guest's_Bader_charge_e": 1.57, "cell's_moment_μB": 0, "atoms_within_3.6_Å_of_the_guest_xyz": "O -1.44 1.53 1.43; O 0.47 0.40 -2.49; O -1.91 -1.30 -1.26; O -1.35 -1.44 1.80; O 1.97 -1.43 1.20; O 2.18 1.66 0.08; O 0.16 2.71 -1.13; O 1.43 -2.26 -1.54; Zn 0.48 -2.23 2.11; Zn 2.66 0.40 1.60; Sn 1.84 1.81 -1.89; O 1.26 0.90 2.87; Sn -2.53 -2.32 0.35; Zn -3.00 0.31 -1.74"}}}}, "charges_with_no_value": {"0": "In r²SCAN an electron lies in the film, away from the guest, in most or all of the cells.", "+1": "In r²SCAN an electron lies in the film, away from the guest, in most or all of the cells."}, "run_times": ["relaxations with a learned potential, and not DFT, 12 runs (106 atoms): 3 to 10 s each on one shared H100.", "relaxations at each charge, in r²SCAN at the searches' cutoff, in our DFT code, 2 runs (106 atoms): 31 to 40 s each on one H100.", "relaxations at each charge, in r²SCAN at the searches' cutoff, in our DFT code, 4 runs (106 atoms): 2 to 80 s each on 4 vCPUs (AMD EPYC 9755).", "single points in r²SCAN, then r²SCAN+rVV10, then PBEsol, with the search for lower states, in our DFT code, 4 runs (105 to 106 atoms): 86 to 191 s each on 8 vCPUs (AMD EPYC, AMD EPYC 9755).", "single points in HSE06, then DD-PBE0, with the search for lower states, in our DFT code, 2 runs (105 atoms): 32 to 37 s each on one H200.", "relaxations of the film with the guest taken out, in r²SCAN at the searches' cutoff, in our DFT code, 2 runs (105 atoms): 79 to 208 s each on 4 vCPUs (AMD EPYC 9755).", "single points in r²SCAN, with the search for lower states, in our DFT code, 2 runs (105 atoms): 82 to 84 s each on 8 vCPUs (AMD EPYC 9755).", "single points in HSE06, then DD-PBE0, with the search for lower states, in our DFT code, 2 runs (106 atoms): 15 to 28 s each on one H100.", "the free atom in r²SCAN, in our DFT code (1 atoms): 441 s on 8 vCPUs (AMD EPYC).", "the free atom in r²SCAN+rVV10, in our DFT code (1 atoms): 303 s on 8 vCPUs (AMD EPYC).", "the free atom in PBEsol, in our DFT code (1 atoms): 15 s on 8 vCPUs (AMD EPYC).", "the free atom in HSE06, in our DFT code (1 atoms): 33 s on 8 vCPUs (AMD EPYC).", "the free atom in DD-PBE0, in our DFT code (1 atoms): 48 s on 8 vCPUs (AMD EPYC).", "the guest's own crystal, relaxed in r²SCAN, in our DFT code (1 atoms): 53 s on 8 vCPUs (AMD EPYC).", "the guest's own crystal, relaxed in r²SCAN+rVV10, in our DFT code (1 atoms): 241 s on 8 vCPUs (AMD EPYC).", "the guest's own crystal, relaxed in PBEsol, in our DFT code (1 atoms): 17 s on 8 vCPUs (AMD EPYC)."]}